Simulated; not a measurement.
{"formula": "Sr3RhO6", "space_group": "C2/m", "property": "altermagnetism and spin splitting", "method": {"name": "r²SCAN", "program": "dft", "known_error": "Its classing of a given order agreed with a second analysis for all 137 antiferromagnets in our tests, so it is as sure as the calculated order and structure."}, "notes": ["In the calculated order, spins are opposed in half of the Rh–Rh pairs at 5.79 Å and in all at 5.84 Å. The real crystal's pattern can be another.", "The remaining notes are on the crystal's structure and ground state.", "r²SCAN can choose the wrong magnetic order, or give one to a crystal that really has none."], "caution": "The crystal's structure or ground state is in some doubt; see the notes after the results.", "structure": {"cell": {"a": 9.997, "b": 5.842, "c": 5.994, "beta": 123.18}, "sites": [["Sr", "2a", 0, 0, 0], ["Sr", "4i", 0.2421, 0, 0.7216], ["Rh", "2d", 0, 0.5, 0.5], ["O", "4i", 0.2867, 0, 0.1835], ["O", "8j", 0.0617, 0.2689, 0.344]], "relaxed_in": "r²SCAN", "starting_structure": "a calculated one from the Alexandria database"}, "values": {"is_altermagnet": false, "largest_spin_moment_within_a_sphere_μB": 1.3}, "ground_state": {"method": "r²SCAN", "program": "dft", "energy_above_hull_meV_per_atom": 36, "magnetic_order": "antiferromagnetic"}, "notes_on_the_results": {"notes": ["It isn't an altermagnet, since a translation takes one spin's atoms to the other's, which makes the two spins' bands the same at every k-point. None of the orders that were searched is one.", "The remaining notes are on the crystal's structure and ground state.", "Without a U, the gap in r²SCAN of a compound with moments on an open d shell can be several times too narrow.", "The ground state leaves out spin–orbit coupling, which is strong on Rh, and can change or remove the moments, and with them the order and any gap."]}}